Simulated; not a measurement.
{"formula": "Ba4Sb2O", "space_group": "P2_1/m", "property": "Bader charges", "method": {"name": "r²SCAN+rVV10, with Bader's analysis of the density", "program": "our DFT code", "known_error": "In our tests on over 100 crystals, our DFT code's and VASP's mean charges of an element differed by 0.01 e in the median, and by about 0.3 e at most, in perchlorates, where our DFT code's match a calculation with all the electrons."}, "notes": ["Sites are numbered by element in the order of the structure's list, and are given only where an element's atoms differ by 0.05 e or more.", "A Bader charge is not an oxidation state: in a salt it's usually smaller, and in an alloy it also counts how the atoms share the space.", "Our own script averages the atoms' charges, and gives any maximum of the density on a bond between two like atoms of a non-metal or metalloid to those atoms.", "The values leave out spin–orbit coupling.", "The remaining notes are on the crystal's structure and ground state.", "Without spin–orbit coupling, a narrow gap in r²SCAN+rVV10 of a compound of Sb, Te, Hg or Tl can be too wide as well as too narrow.", "With spin–orbit coupling a gap in r²SCAN+rVV10 is usually too narrow, so it needn't be nearer the real one than the gap without."], "structure": {"cell": {"a": 7.247, "b": 7.553, "c": 10.322, "beta": 111.2}, "sites": [["Ba", "2e", 0.0828, 0.25, 0.3531], ["Ba", "2e", 0.1272, 0.25, 0.9477], ["Ba", "4f", 0.4819, 0.5012, 0.7318], ["Sb", "2e", 0.7026, 0.25, 0.0406], ["Sb", "2e", 0.8019, 0.25, 0.5843], ["O", "2e", 0.2955, 0.25, 0.211]], "relaxed_in": "r²SCAN+rVV10", "starting_structure": "a calculated one from the Alexandria database"}, "values": {"mean_charges_e": {"Ba": 1.3, "Sb": -1.9, "O": -1.42}, "charges_of_unlike_sites_e": {"Ba1": 1.31, "Ba2": 1.34, "Ba3": 1.28, "Sb1": -1.85, "Sb2": -1.94}, "mean_basin_volumes_Å3": {"Ba": 31.5, "Sb": 60.2, "O": 17.0}}, "ground_state": {"method": "r²SCAN+rVV10", "program": "our DFT code", "energy_above_hull_meV_per_atom": 63, "magnetic_order": "none"}, "notes_on_the_results": {"notes": ["The remaining notes are on the crystal's structure and ground state.", "The crystal lies 63 meV per atom above another structure of this formula, one built by analogy with a form of Ba₄Bi₂O, in space group I4mm.", "Another structure of this formula, one from the Materials Project in space group I4/mmm, lies 59 meV per atom below the crystal."]}, "run_times": {"this_property": ["Our DFT code, r²SCAN+rVV10 single point with Bader charges (14 atoms, 72 k-points): 14 s on 16 vCPUs (AMD EPYC)."]}}